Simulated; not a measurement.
{"formula": "MnN", "space_group": "F-43m", "property": "altermagnetism and spin splitting", "method": {"name": "r²SCAN", "program": "dft", "known_error": "Its classing of a given order agreed with a second analysis for all 137 antiferromagnets in our tests, so it is as sure as the calculated order and structure."}, "notes": ["In the calculated order, spins are opposed in half of the Mn–Mn pairs at 3.14 Å and in all at 4.44 Å. The real crystal's pattern can be another.", "The remaining notes are on the crystal's structure and ground state.", "r²SCAN can give a metal moments that are too large, or that the real one lacks, and can choose the wrong order."], "caution": "The crystal's structure or ground state is in some doubt; see the notes after the results.", "structure": {"cell": {"a": 4.443}, "sites": [["Mn", "4a", 0, 0, 0], ["N", "4c", 0.25, 0.25, 0.25]], "relaxed_in": "r²SCAN", "starting_structure": "a calculated one from the Materials Project"}, "values": {"is_altermagnet": false, "largest_spin_moment_within_a_sphere_μB": 2.84}, "measured": ["Measured on MnN (theta-MnN, tetragonally distorted NaCl type, I4/mmm): ordered moment 3.3 μB (for Mn, 300 K, neutron powder diffraction)."], "ground_state": {"method": "r²SCAN", "program": "dft", "energy_above_hull_meV_per_atom": 149, "magnetic_order": "antiferromagnetic"}, "notes_on_the_results": {"notes": ["It isn't an altermagnet, since a translation takes one spin's atoms to the other's, which makes the two spins' bands the same at every k-point. None of the orders that were searched is one.", "The remaining notes are on the crystal's structure and ground state.", "The crystal lies 149 meV per atom above another structure of this formula, one from the Materials Project in space group Fm-3m.", "In its magnetic order, a distortion shifts atoms by up to 0.01 Å, which is averaged out in the structure that is given."]}}